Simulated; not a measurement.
{"formula": "Ba3SbAs", "space_group": "P2_1/c", "property": "Mössbauer parameters", "of": {"nucleus": "121Sb"}, "method": {"name": "r²SCAN+rVV10", "program": "dft", "known_error": "In our tests its isomer shifts missed 16 measured ones by 0.5 mm/s on average, and its quadrupole couplings missed 83 measured ones of various elements, three of them Sb's, by 10% in the median."}, "notes": ["The parameters are for atoms at rest. Velocities are for the γ ray of 37.13 keV. The coupling is eQVzz, for the ground level's tabulated quadrupole moment Q of −543 mb (Stone, IAEA, INDC(NDS)-0833, 2021).", "The isomer shift is against InSb, from the density at the nucleus by a straight line that is fitted to the measured shifts of 16 sites. In our tests that line put InSb itself at +0.47 mm/s, and not at zero. How well it ranks similar crystals hasn't been tested.", "Spin–orbit coupling is left out, which can move the gradients at and beside Sb. In our tests it moved some heavy elements' by next to nothing, and Bi's in Bi₂Se₃ by over half.", "The remaining notes are on the crystal's structure and ground state.", "Without spin–orbit coupling, a narrow gap in r²SCAN+rVV10 of a compound of Sb, Te, Hg or Tl can be too wide as well as too narrow."], "structure": {"cell": {"a": 9.745, "b": 9.064, "c": 9.367, "beta": 99.86}, "sites": [["Ba", "4e", 0.0514, 0.0044, 0.2218], ["Ba", "4e", 0.2666, 0.1125, 0.5823], ["Ba", "4e", 0.3735, 0.7071, 0.4804], ["Sb", "4e", 0.4091, 0.0651, 0.2639], ["As", "4e", 0.0625, 0.7168, 0.0168]], "relaxed_in": "r²SCAN+rVV10", "starting_structure": "a calculated one from the Alexandria database"}, "values": {"sites": {"Sb": {"isomer_shift_mm_per_s": 1.13, "quadrupole_coupling_mm_per_s": 1.51, "Vzz_1e21_V_per_m2": -3.44, "asymmetry": 0.64, "Vzz_axis": "at 26° to its shortest bond (to Ba)"}}}, "ground_state": {"method": "r²SCAN+rVV10", "program": "dft", "energy_above_hull_meV_per_atom": 28, "magnetic_order": "none"}, "notes_on_the_results": {"notes": ["By Löwdin's projections, Sb's valence shell holds 1.53 s and 3.98 p electrons, of which the p orbital along the axis of Vzz holds 1.34 electrons, and the two across it 1.32 each on average. These counts move charge from anions to cations, so they compare only between sites with like neighbours, and to about 0.03 electron. In our tests an imbalance of under 0.2 electron followed the gradient poorly. In a few test crystals an s electron was worth about −19 mm/s of shift, and a p electron +1."]}, "run_times": {"this_property": ["r²SCAN+rVV10 single point with electric field gradients (20 atoms, 54 k-points): 29 s on 16 vCPUs (AMD EPYC).", "r²SCAN+rVV10 single point (20 atoms, 54 k-points): 36 s on 16 vCPUs (AMD EPYC).", "Together these used 17 vCPU-minutes."]}}